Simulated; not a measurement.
{"formula": "GeSeCl2", "space_group": "Pnna", "property": "band gap", "method": {"name": "HSE06, without phonons or spin–orbit coupling, but for the values that name the coupling", "program": "dft", "known_error": "In our tests on 150 semiconductors to which it gave 1 to 4 eV, HSE06 missed the measured gap by 0.3 eV on average, and was up to about 1 eV too narrow in ionic ones."}, "values": {"band_gap_eV": 3.47, "gap_type": "direct", "valence_top_at": "Γ", "conduction_bottom_at": "Γ", "least_direct_gap_eV": 3.47, "band_gap_with_spin_orbit_eV": 3.44}, "structure": {"cell": {"a": 5.68, "b": 5.368, "c": 15.02}, "sites": [["Ge", "4c", 0.25, 0, 0.1702], ["Se", "4d", -0.0158, 0.25, 0.25], ["Cl", "8e", 0.0241, 0.7192, 0.4127]], "relaxed_in": "r²SCAN+rVV10", "starting_structure": "a calculated one from the Alexandria database"}, "ground_state": {"method": "r²SCAN+rVV10", "program": "dft", "energy_above_hull_meV_per_atom": 14, "band_gap_eV": 2.72, "magnetic_order": "none"}, "notes_on_the_results": {"notes": ["The gap with spin–orbit coupling is HSE06's, less the 0.03 eV that the coupling takes from the gap in r²SCAN on this structure."]}, "run_times": {"this_property": ["HSE06 single point with band energies (16 atoms, 18 k-points, bands at 8 k-points): 18 s on 16 vCPUs (AMD EPYC).", "r²SCAN single point, 2 runs (16 atoms): 9 s (18 k-points) and 12 s (100 k-points) on 4 vCPUs (AMD EPYC 9R45).", "r²SCAN single point with band energies (16 atoms, 18 k-points, bands at 47 k-points): 10 s on 16 vCPUs (AMD EPYC).", "r²SCAN single point with band energies, 3 runs (16 atoms, 18 k-points): from 13 s (bands at 20 k-points) to 22 s (bands at 26 k-points) on 4 vCPUs, summing to 51 s.", "r²SCAN+SOC single point with band energies (16 atoms, 18 k-points, with a search for the band edges over many further k-points): 37 s on 16 vCPUs (Intel Xeon).", "Together these used 22 vCPU-minutes.", "Of these, the runs added for a study of the band edges with spin–orbit coupling (methods run: r²SCAN, r²SCAN+SOC) used 17 vCPU-minutes.", "A calculation may also rest on runs that weren't added for it."]}}